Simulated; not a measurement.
{"formula": "AgNbF6", "space_group": "R-3", "property": "Bader charges", "method": {"name": "r²SCAN, with Bader's analysis of the density", "program": "our DFT code", "known_error": "In our tests on over 100 crystals, our DFT code's and VASP's mean charges of an element differed by 0.01 e in the median, and by about 0.3 e at most, in perchlorates, where our DFT code's match a calculation with all the electrons."}, "notes": ["A Bader charge is not an oxidation state: in a salt it's usually smaller, and in an alloy it also counts how the atoms share the space.", "Our own script averages the atoms' charges, and gives any maximum of the density on a bond between two like atoms of a non-metal or metalloid to those atoms.", "The remaining notes are on the crystal's structure and ground state.", "r²SCAN puts Cu's and Ag's filled d levels too high, so such a compound's gap is typically 1 to 2 eV too narrow, and can close."], "values": {"mean_charges_e": {"Ag": 0.88, "Nb": 3.15, "F": -0.67}, "mean_basin_volumes_Å3": {"Ag": 20.4, "Nb": 8.5, "F": 16.1}}, "structure": {"cell": {"a": 5.269, "c": 16.011}, "sites": [["Ag", "3a", 0, 0, 0], ["Nb", "3b", 0, 0, 0.5], ["F", "18f", -0.0013, 0.2936, 0.5694]], "relaxed_in": "r²SCAN", "starting_structure": "a calculated one from the Alexandria database"}, "ground_state": {"method": "r²SCAN", "program": "our DFT code", "energy_above_hull_meV_per_atom": 5, "magnetic_order": "none"}, "notes_on_the_results": {"notes": ["The basins leave out 2% of the cell, where the density is under 0.001 electrons per bohr³.", "The remaining notes are on the crystal's structure and ground state.", "The crystal lies 5 meV per atom above another structure of this formula, one from the Materials Project in space group P4_2/mcm."]}, "run_times": {"this_property": ["Our DFT code, r²SCAN single point with Bader charges (8 atoms, 320 k-points): 10 s on 4 vCPUs (AMD EPYC)."]}}